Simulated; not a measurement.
{"formula": "GdCoC2", "space_group": "Amm2", "property": "magnetic moments under pressure", "method": {"name": "r²SCAN, from cells of slightly less and more volume with the shape and atoms relaxed, at 0 K", "program": "dft", "known_error": "In our tests of r²SCAN on three strongly magnetic metals, the net moment's fall with pressure was within 12% of the measured one in two of them, but three times too small in YFe₂, and in 29 crystals whose d ln m/d ln V was 1 or more, another meta-GGA found no magnetic order in half, and typically differed by a factor of two in the rest."}, "notes": ["The remaining notes are on the crystal's structure and ground state.", "The crystal lies 14 meV per atom above another structure of this formula, one built by analogy with a form of SmCoC₂, in space group Cc.", "A real form can lie above another if it is made at high pressure or temperature. DFT can also misrank two forms, as r²SCAN puts rutile above anatase, and hcp Co above bcc.", "r²SCAN puts the magnetic metals Cr, Fe and Co too low in energy beside many of their compounds, so one that has been made can seem unstable, most of all where that element is among its competing phases.", "r²SCAN can choose the wrong magnetic order in a metal."], "caution": "The crystal's structure or ground state is in some doubt; see the notes after the results.", "structure": {"cell": {"a": 3.645, "b": 4.481, "c": 5.994}, "sites": [["Gd", "2a", 0, 0, 0], ["Co", "2b", 0.5, 0, 0.3851], ["C", "4e", 0.5, 0.1534, 0.6924]], "relaxed_in": "r²SCAN", "starting_structure": "a calculated one from the Materials Project"}, "values": {"log_moment_slope_with_log_volume": 0.09, "hydrostatic_bulk_modulus_GPa": 165}, "ground_state": {"method": "r²SCAN", "program": "dft", "energy_above_hull_meV_per_atom": 14, "magnetic_order": "ferromagnetic", "kind_of_order_is_decided_in_this_method": false}, "notes_on_the_results": {"notes": ["With 2% less and more volume (steps of 0.02 in ln V), and the shape and atoms relaxed, in the same magnetic order, the pressure changes by +3.45 and −3.17 GPa, which is a bulk modulus of 165 GPa. Each 1% of volume changes a by 0.55%, b by 0.21% and c by 0.24%.", "The integral of the spin density's size, which is 1.84 μB per atom, changes by −0.17% when squeezed and by +0.19% when stretched, so d ln m/d ln V is 0.09. The net moment changes by −0.008 and +0.008 μB per formula unit.", "The remaining notes are on the crystal's structure and ground state.", "The magnetic order is undecided, since the lowest states are too close to rank with confidence."]}, "run_times": {"this_property": ["r²SCAN relaxation in a fixed cell, 6 runs (4 atoms, 4,050 k-points, spin-polarised): from 21 s (1 step) to 58 s (4 steps) on 16 vCPUs (AMD EPYC), summing to 3.8 min."]}}